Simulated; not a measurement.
{"formula": "Ca3Zn4Si4", "space_group": "Immm", "property": "surface energy and work function", "of": {"face": "(0 1 0)", "termination": "Ca3Zn4Si4, with Ca3Zn4Si4 at 2.10 Å beneath it as cut"}, "method": {"name": "r²SCAN on a slab", "program": "dft", "known_error": "In our r²SCAN tests, work functions were 0.2 eV too low on average and up to 0.7 (37 faces of 16 crystals), and five elements' mean surface energies within 21% of measurement; compounds' are untested."}, "notes": ["The surface stress is rough: in our test on one face of a metal, it went from 0.8 to 1.9 N/m with the mesh and the thickness.", "The cut breaks 19.6 Ca–Si (3.15 to 3.22 Å), 15.7 Ca–Zn (3.13 to 3.29 Å), 3.9 Zn–Si (2.55 Å) and 3.9 Zn–Zn (2.95 Å) bonds per nm², for the two new faces together.", "The slab is bare and stoichiometric. A learned potential (PET-OMat) chose its cut and starting positions, from which r²SCAN relaxed it. A reconstruction may have been missed, and no other thickness was tried."], "values": {"surface_energy_J_per_m2": 1.08, "work_function_eV": 3.81, "tensile_surface_stress_averaged_over_directions_N_per_m": 0.4, "outer_atoms_move_out_from_slab_middle_A": {"Ca": -0.14, "Zn": {"least": -0.15, "greatest": 0.17}, "Si": 0.07}}, "structure": {"cell": {"a": 4.149, "b": 4.206, "c": 24.574}, "sites": [["Ca", "2a", 0, 0, 0], ["Ca", "4j", 0.5, 0, 0.1468], ["Zn", "4i", 0, 0, 0.2504], ["Zn", "4j", 0.5, 0, 0.4055], ["Si", "4i", 0, 0, 0.4523], ["Si", "4j", 0.5, 0, 0.3084]], "relaxed_in": "r²SCAN", "starting_structure": "a calculated one from the Open Quantum Materials Database", "slab": {"atoms": 55, "thickness_A": 10.5, "surface_cell": {"a": 4.15, "b": 24.57, "gamma": 90.0}}}, "ground_state": {"method": "r²SCAN", "program": "dft", "energy_above_hull_meV_per_atom": 3, "magnetic_order": "none"}, "run_times": {"this_property": ["The learned potential PET-OMat, first guess at the structure, which DFT may not use (11 atoms): 18 s on 4 vCPUs (Intel Xeon).", "The learned potential PET-OMat, screening and relaxations of candidate slabs, 4 runs (at most 112 atoms): from 29 s (1 face) to 5.1 min (14 faces) on 16 vCPUs, summing to 6.9 min.", "r²SCAN relaxation in a fixed cell, 3 runs (cell with vacuum): from 24 s (22 atoms, 45 k-points, 4 steps) to 70 s (55 atoms, 18 k-points, 6 steps) on 16 vCPUs (Intel Xeon), summing to 2.7 min.", "r²SCAN single point, 6 runs: from 34 s (55 atoms, 42 k-points, cell with vacuum) to 2.1 min (22 atoms, 588 k-points) on 16 vCPUs, summing to 6.0 min.", "Together these used 4.2 vCPU-hours.", "These runs were for 3 cuts of its faces together."]}}